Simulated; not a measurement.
{"formula": "LaSe2F", "space_group": "Pm", "property": "refractive index and optical absorption", "method": {"name": "r²SCAN+rVV10 by independent particles, moved to HSE06's gap, without excitons, local fields, phonons or spin–orbit coupling", "program": "dft", "known_error": "In our tests on 54 crystals with direct gaps over 1.2 eV, it missed the refractive index measured below the gap by 3% on average, while Abbe numbers were about a quarter too high, and absorption near the edge was often only half the measured."}, "notes": ["Local fields, which are strong in a molecule or a molecular ion, would lower the index most along its bonds, and can halve the birefringence. r²SCAN+rVV10 misplaces the f levels of La, so the transitions from or to them are unreliable.", "The onsets share the error of HSE06's gap. In our tests on 150 semiconductors to which it gave 1 to 4 eV, HSE06 missed the measured gap by 0.3 eV on average, and was up to about 1 eV too narrow in ionic ones.", "Coordinates of k are in the reciprocal axes of the conventional cell."], "caution": "Some of these results are doubtful; see the notes after them.", "values": {"refractive_index_at_long_wavelengths": 2.33, "electronic_permittivity": 5.44, "refractive_index_at_589_nm": 2.46, "refractive_index_at_589_nm_by_polarisation": {"along b": 2.2, "at 47° from a": 2.48, "at 37° from c": 2.67}, "birefringence_at_long_wavelengths": 0.252, "birefringence_at_589_nm": 0.474, "abbe_number": null, "onset_of_direct_absorption_at_1_per_μm_eV": 1.5, "onset_above_band_gap_eV": 0.17, "onset_of_direct_absorption_at_10_per_μm_eV": 3.64, "direct_absorption_at_589_nm_per_μm": 1.3, "efficiency_of_an_ideal_solar_cell_0.5_μm_thick_by_direct_absorption_percent": 23.9}, "structure": {"cell": {"a": 6.462, "b": 4.273, "c": 7.392, "beta": 100.64}, "sites": [["La", "1a", 0, 0, 0], ["La", "1b", 0.2775, 0.5, 0.6537], ["Se", "1a", 0.352, 0, 0.3645], ["Se", "1a", 0.9955, 0, 0.4082], ["Se", "1b", 0.6612, 0.5, 1.001], ["Se", "1b", 0.7599, 0.5, 0.7047], ["F", "1a", 0.2635, 0, 0.8008], ["F", "1b", 0.1669, 0.5, 0.9832]], "relaxed_in": "r²SCAN+rVV10", "starting_structure": "a calculated one from the Alexandria database"}, "ground_state": {"method": "r²SCAN+rVV10", "program": "dft", "energy_above_hull_meV_per_atom": 114, "magnetic_order": "none"}, "notes_on_the_results": {"notes": ["Every transition is moved up by 0.64 eV, which makes the least direct gap 1.34 eV, as in HSE06. That is also its band gap.", "The transition across r²SCAN+rVV10's least direct gap, at the zone-boundary point k = (0.5, 0, −0.5), is weak: its Kane energy 2|p|²/m is 0.39 eV, as a mean over polarisations. The first transition at that point whose mean Kane energy is 1 eV or more lies 2.62 eV higher.", "Some polarisation reaches 1 per μm at 1.35 eV, and at 2.39 eV all of them do, a spread of 1.04 eV. The first polarisation lies along b and the last at 28° from a, 90° apart. In between, the strongest absorption falls back to 1.8 per μm, at 2.21 eV.", "Up to 8 eV, the mean ε₂, smoothed by 0.1 eV, has peaks of 4.7 at 4.5 eV and 8.7 at 5.9 eV.", "Light of 589 nm lies above the direct gap, so the index there is the real part of a complex one, which we haven't tested and which can change fast with the wavelength. The mean index rises by 0.1037 from 656 to 486 nm, for an Abbe number of 14.0, which doesn't count, since the crystal absorbs at or near those wavelengths.", "Sunlight (AM1.5G) offers 35.1 mA/cm² above the band gap of 1.34 eV, of which a film 500 nm thick on a mirror, with no reflection at its front, absorbs 25.2. With only the radiative loss of a perfect absorber with that gap, a film's efficiency would be 23.9%.", "The remaining notes are on the crystal's structure and ground state.", "At its size, the gap in r²SCAN+rVV10 is typically 20 to 40% too narrow, by our tests, and can be under half the real one."]}, "run_times": {"this_property": ["HSE06 single point with band energies (8 atoms, 80 k-points, bands at 2 k-points): 28 s on 16 vCPUs (AMD EPYC).", "r²SCAN+rVV10 single point with independent-particle optics (8 atoms, 150 k-points, 75-point k-mesh for the optics, 112 bands, k·p interpolation between the k-points): 64 s on 4 vCPUs (AMD EPYC).", "r²SCAN+rVV10 single point with independent-particle optics (8 atoms, 150 k-points, 1 k-point for the optics, 37 empty bands): 42 s on 4 vCPUs (AMD EPYC).", "Together these used 15 vCPU-minutes."]}}